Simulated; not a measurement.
{"formula": "KV2SbO8", "space_group": "C2/m", "property": "orbital make-up of the electronic states", "method": {"name": "r²SCAN, with Löwdin's projections of the states", "program": "our DFT code", "known_error": "In our tests on 61 crystals, our DFT code and VASP agreed within 0.05 eV on a centre and 1 point on a share nine times in ten, but another choice of orbitals often changes a share by 10 to 60% of itself, and typically moves a centre by 0.1 eV, or by 0.3 for an early metal's d and 0.7 for a metal's p."}, "notes": ["Our DFT code projects the states on free atoms' orbitals, made orthogonal by Löwdin's method, and our own script averages over energy, so counts and shares are approximate.", "A shell's centre is the mean energy of the middle 80% of its filled states, over all its element's atoms, and its marks are the means around their 10% and 90% points. Its count includes its share of the bonds, so a formally empty shell has one too.", "What a shell has below the lowest energy that is counted, as in the 2s bands of N, O and F, is left out, so its count can be short.", "Energies are from the valence-band top, and states are counted down to −12 eV, or −17 for K 3p and Sb 5s. A shell may have gaps between its marks, so its centre is a mean and needn't be a level. Weight in a distant band can pull a mark far out, and the centre too.", "The shares of the highest filled and the lowest empty state are means over any states that are degenerate with them. Those within 0.3 eV can differ, since a flatter band nearby can outweigh that state.", "The rest of the states lies in shells that aren't named, such as most elements' outer s, or in no orbital, as between the atoms. Most metals' empty p shells aren't projected on, so their neighbours' counts and shares take in part of that weight.", "These states are calculated without spin–orbit coupling, which would split Sb 5p.", "The remaining notes are on the crystal's structure and ground state.", "In a chromate or an alkali metal's vanadate, the gap in r²SCAN can be too wide, as four were by 15 to 23% in our tests."], "values": {"filled_shells": {"K 3p": {"electrons_per_atom": 6.0, "centre_eV": -10.6, "lower_mark_eV": -10.6, "upper_mark_eV": -10.6}, "V 3d": {"electrons_per_atom": 2.9, "centre_eV": -2.87, "lower_mark_eV": -4.7, "upper_mark_eV": -1.7}, "Sb 5s": {"electrons_per_atom": 0.6, "centre_eV": -7.9, "lower_mark_eV": -7.9, "upper_mark_eV": -7.4}, "Sb 5p": {"electrons_per_atom": 1.0, "centre_eV": -4.88, "lower_mark_eV": -5.1, "upper_mark_eV": -3.1}, "O 2p": {"electrons_per_atom": 4.9, "centre_eV": -2.02, "lower_mark_eV": -4.5, "upper_mark_eV": -0.5}}, "shares_within_0.3_eV_of_the_valence_band_top_percent": {"O 2p": 99, "the rest": 1}, "shares_within_0.3_eV_of_the_conduction_band_bottom_percent": {"V 3d": 60, "O 2p": 19, "Sb 5s": 12, "Sb 5p": 1, "the rest": 8}, "shares_of_the_highest_filled_state_percent": {"O 2p": 99, "the rest": 1}, "shares_of_the_lowest_empty_state_percent": {"V 3d": 61, "O 2p": 18, "Sb 5s": 13, "Sb 5p": 1, "the rest": 7}}, "structure": {"cell": {"a": 8.741, "b": 5.643, "c": 7.747, "beta": 93.69}, "sites": [["K", "2a", 0, 0, 0], ["V", "4i", 0.3715, 0, 0.7047], ["Sb", "2c", 0, 0, 0.5], ["O", "4i", 0.224, 0, 0.5466], ["O", "4i", 0.3117, 0, 0.8965], ["O", "8j", 0.0181, 0.2412, 0.3185]], "relaxed_in": "r²SCAN", "starting_structure": "a calculated one from the Alexandria database"}, "ground_state": {"method": "r²SCAN", "program": "our DFT code", "energy_above_hull_meV_per_atom": 0, "magnetic_order": "none"}, "notes_on_the_results": {"notes": ["The highest energy at which K 3p holds most of the states is −10.54 eV, and the next band begins 2.60 eV above that."]}, "run_times": {"this_property": ["Our DFT code, r²SCAN single point with density of states (12 atoms, 144 k-points, 1,008-point k-mesh for the density of states): 33 s on 16 vCPUs (Intel Xeon)."]}}